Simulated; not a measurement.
{"formula": "C3H6ClN3", "space_group": "P2_1/c", "property": "spin–orbit splittings at the band edges", "method": {"name": "r²SCAN with spin–orbit coupling", "program": "dft", "known_error": "In our tests on 11 semiconductors with no atom heavier than tellurium, r²SCAN's split-off energies were typically 5% under the measured ones (in Carrier and Wei, arXiv:cond-mat/0403409), while its gaps are usually too narrow, and its spin splittings have had only one test against measurement (Sakano et al., arXiv:1205.3005)."}, "notes": ["The bands, and so the gap, were made self-consistent with spin–orbit coupling, with no atom moved.", "The crystal has an inversion, which with time reversal keeps every level twofold, so no band's spins are split.", "Coordinates of k are in the reciprocal axes of the conventional cell.", "The remaining notes are on the crystal's structure and ground state.", "In a crystal of molecules, the gap in r²SCAN+rVV10 was typically 35 to 45% narrower than by G₀W₀ in our tests."], "structure": {"cell": {"a": 9.33, "b": 4.854, "c": 13.991, "beta": 123.04}, "sites": [["C", "4e", 0.0631, 0.1734, 0.4294], ["C", "4e", 0.0828, 0.5394, 0.874], ["C", "4e", 0.3325, 0.0317, 0.5338], ["H", "4e", 0.0086, 0.136, 0.7061], ["H", "4e", 0.046, 0.7033, 0.59], ["H", "4e", 0.2708, 0.1895, 0.1795], ["H", "4e", 0.3037, 0.7748, 0.9171], ["H", "4e", 0.3699, 0.0028, 0.1347], ["H", "4e", 0.4649, 0.4867, 0.102], ["N", "4e", 0.2204, 0.2128, 0.5284], ["N", "4e", 0.2502, 0.6223, 0.9404], ["N", "4e", 0.2532, 0.0858, 0.1098], ["Cl", "4e", 0.3587, 0.0439, 0.8292]], "relaxed_in": "r²SCAN+rVV10", "starting_structure": "a measured one from the Crystallography Open Database"}, "values": {"r²SCAN_gap_without_the_coupling_eV": 4.81, "r²SCAN_gap_with_the_coupling_eV": 4.81, "valence_top_at": "Γ", "conduction_bottom_at": "zone-boundary point k = (0, 0.5, 0)", "valence_spin_splitting_meV": 0, "valence_spin_splitting_coefficient_α_eV_Å": 0, "conduction_spin_splitting_meV": 0, "conduction_spin_splitting_coefficient_α_eV_Å": 0}, "ground_state": {"method": "r²SCAN+rVV10", "program": "dft", "energy_above_hull_meV_per_atom": 250, "magnetic_order": "none"}, "notes_on_the_results": {"notes": ["Without the coupling, neither edge is a threefold level that lies clear of the other bands, so no split-off energy is given."]}, "run_times": {"this_property": ["r²SCAN single point, 2 runs (52 atoms): 9 s (24 k-points) and 12 s (84 k-points) on 16 vCPUs (AMD EPYC).", "r²SCAN single point with band energies, 3 runs (52 atoms, 24 k-points): from 12 s (bands at 15 k-points) to 19 s (bands at 61 k-points) on 16 vCPUs (AMD EPYC), summing to 45 s.", "r²SCAN+SOC single point with band energies (52 atoms, 24 k-points, with a search for the band edges over many further k-points): 24 s on 16 vCPUs (AMD EPYC).", "Together these used 24 vCPU-minutes."]}}